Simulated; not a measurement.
{"title": "Selective deposition: binding and first reactions of MoF₆ [molybdenum hexafluoride] on TiN(111), with a full layer of O in the places of the next N, and H on one O in three", "notation": "A star marks what is bound to the surface.", "series": [{"series": "Selective deposition: MoF₆ [molybdenum hexafluoride] on each surface", "what_changes": "the surface"}, {"series": "Selective deposition: each precursor on TiN(111), with a full layer of O in the places of the next N, and H on one O in three", "what_changes": "the precursor"}], "method": {"slab": "The slab was cut from the bulk crystal, with 7 atomic layers, of which 4 are Ti. The lowest 3 are held at the bulk's places. A held layer of O covers its back. For this record DFT relaxed all but the 48 held atoms of the slab's 112 (Ti₄₈N₃₆H₄O₂₄), in a periodic cell of 10.35 by 10.35 Å at 120° (0.93 nm²) that is 27.5 Å high.", "dft": "Plane-wave PAW DFT, with a cutoff of 570 eV (around which the plane waves fade out), a 3×3 mesh of k-points shifted from Γ by 0.5 and 0.5 of a step, Gaussian smearing of 0.2 eV and a dipole correction. Each gas is one molecule in a box, at the same cutoff. Structures were converged on r²SCAN+rVV10's own forces, to 0.03 eV/Å unless a doubt says otherwise, by our optimiser, in which a learned potential only chooses the next point. Each energy is then a single point with a search for lower electronic states, magnetic ones included. The values in optB88-vdW, rev-vdW-DF2 and RPBE are such single points on r²SCAN+rVV10's structures, and not those methods' own minima or saddles. RPBE has no dispersion term, so can put a state that dispersion binds, as it does a large adsorbed molecule, far too high.", "search_for_poses": "Poses of the whole molecule were proposed by the learned potential PET-MAD-S 1.6.0 and another learned potential, from 240 starts and by brief heating. DFT relaxed 6 of the lowest. The bound state is the lowest that stayed whole, of those and of the reactions' own starts, and a lower one may exist.", "search_for_reactions": "The sorts of reaction were chosen by rule, from the molecule's groups and the face's sites. Each was searched with the potential PET-MAD (PET-MAD-S 1.6, learned from r²SCAN without spin), with D3(BJ) added, from many docked starts at a few sites of each kind and from the lowest poses, by climbing from half-made bonds and by driving them. DFT followed the likeliest paths of the likeliest sorts, going by their tops and by how firmly their products are held. A product is its own path's, and a lower one may lie at another site. A saddle has a negative curvature in DFT, and was followed down on both sides. No barrier was searched for between the gas, the bound state and a path's own start. A lower path, or another reaction altogether, may exist.", "warnings": "The optimiser's points go through the program's interface for dynamics, which can warn of a trajectory's energy whenever the search jumps to an unrelated structure. A real change of electronic state at a given structure shows against its single point, and is then listed as a doubt.", "states": "All of these are r²SCAN+rVV10's, unless a key names another method. An atom's number is its place in the cell, and a bonded neighbour is any atom within about 1.3 times the sum of the covalent radii, which at a saddle can be a mere contact. Energies count from the surface before the step, with any arriving gas far away. An imaginary wavenumber is from DFT's curvature along a direction that the optimiser's model gave, so its size is a lower limit. Atoms' moments are Hirshfeld's. Where a molecule has no bound empty level, its LUMO is a state of its box. A d band's centre is taken from 10 eV below the Fermi level to 5 eV above. The dipole is the whole cell's, and is positive where its positive end is on top. Lists of vibrations hold the other atoms still, and so can give a smaller imaginary one. Positions are those of the molecule and the atoms that hold it, with the vacuum along +z."}, "known_errors": ["This method's transition states missed our check against measurements: r²SCAN+rVV10 put 18 of 19, mostly of small molecules on silicon and metals, lower against the gas than experiments do, and was off by 0.38 eV on average (76% of their mean size, or 3.7 decades in a rate at 250 °C), and rev-vdW-DF2 by 0.30 eV (59%). A second check judged r²SCAN+rVV10's mean errors by pass marks that we fixed beforehand. Its measurements are mostly of small molecules, and its desorptions mostly of weakly bound ones, near 200 K. The 55 free-energy barriers to desorption from metals were 22% off, mostly too high, which passes, but is no better than guessing one value for all (rev-vdW-DF2 was 30% off, mostly too low, and misses). Without Au and Ag r²SCAN+rVV10's error is 32%, which would miss. The 31 on bare oxides and graphite were 18% off, which passes (rev-vdW-DF2 was 29% off, and misses). The 20 prefactors of desorption were 1.5 decades off, mostly too high, which only just passes, but is no better than guessing one value for all. The 16 free-energy barriers to a first reaction on metals were 26% off, mostly too low, which misses (rev-vdW-DF2 was 26% off, mostly too low, and misses). The 14 free-energy barriers to a layer's decomposition on metals were 51% off, mostly too high, which misses, and is no better than guessing one value for all (rev-vdW-DF2 was 50% off, and misses). The worst was four times too high, in a perfect layer that left its fragments no free site, and 3 more layers gave no value. The 10 chances that a precursor reacts at a collision were 4.2 decades off, too high in 8, which misses, and is no better than guessing one value for all (rev-vdW-DF2 was 4.0 decades off, too high in 8, and misses). About half of those references are our estimates from the dose that saturates a face, whereas the calculation is for its best site. The 12 chances that H₂ or CH₄ reacts at a collision with a metal were 1.6 decades off, too high in 12, which passes (rev-vdW-DF2 was 1.0 decades off, too high in 10, and passes). The 43 full layers' densities were 27% off, which misses. On metals the outcome was right for 42 of 43 molecules that react on heating, and 18 of 27 that leave whole, which misses. Another 5 of its slowest cases hadn't ended. No rate was checked for a precursor of Mo, Ru or Hf, on a native oxide, or for any precursor on a layer.", "In r²SCAN+rVV10, 39 bound states moved by 0.02 eV on average (1% of the binding), and by 0.2 eV at most. The tops of 34 fastest reactions moved by 0.11 eV (11% of the barrier): four were lower by 0.1 to 0.5 eV, and three were higher, the worst by 0.8 and 1.2 eV. Once a slower reaction's top fell by 0.5 eV, which made it the fastest. Both searches share their potentials and their rules for sites, so they can miss the same path.", "Outside the rates, energies are electronic ones, extrapolated to no smearing, with no zero-point, thermal or entropy terms and no spin–orbit coupling. They hold for this slab and coverage, and the slab's size wasn't varied for this case.", "The face is one ideal slab, without steps, defects or impurities other than any that its description names, and it carries one such molecule in each cell.", "These are calculated steps on ideal slabs, and no forecast of whether or where a film grows, even where the methods agree. A rule that we built on such steps called 22 of 50 published cases of selective deposition rightly (44%), where always saying “no selectivity” gets 25.", "Our oxidised TiN ends in a closed, ordered layer, in which each O is bonded to three Ti, with no terminal OH or open Ti. In r²SCAN+rVV10 at 250 °C, eight inhibitors reacted 3 to 26 decades more slowly on it than on our amorphous TiO₂, so a real, disordered oxide on TiN may be far more reactive."], "doubts": ["The full, ordered layer is an idealised ending.", "Some of these results are doubtful; see the notes after them."], "binding": {"value": {"quantity": "adsorption energy, which is negative where it binds. With its sign turned it's the barrier to desorption, if none lies in the way of adsorption", "eV": {"r²SCAN+rVV10": -2.53, "optB88-vdW": -2.07, "rev-vdW-DF2": -1.63, "RPBE": -1.4}, "agreement": "The slab's 3 methods with dispersion agree on the sign, and span 0.90 eV, or 36% of r²SCAN+rVV10's value. RPBE, without dispersion, has the same sign as r²SCAN+rVV10."}, "held_by": "3 bonds between its F and the face's Ti and 2 hydrogen bonds between its F and the face's H", "shortest_distances_Å": {"its F to the face's Ti": 2.0, "its F to the face's H": 1.9}, "its_most_stretched_bond": "Mo–F, by 16%", "states": {"the surface alone": {"bonded_neighbours_Å": {"Ti75": "O95 1.97, O100 1.97, O88 2.13, N68 2.03, N71 2.12, N63 2.12"}, "bader_charges_e": {"Ti75": 1.99}, "work_function_eV": 3.53, "d_band_centres_from_the_fermi_level_eV": {"Ti75": 0.62}, "dipole_e_Å": 1.23}, "the free molecule": {"bonded_neighbours_Å": {"Mo113": "F118 1.83, F119 1.83, F115 1.83, F117 1.83, F116 1.83, F114 1.83", "F116": "Mo113 1.83", "F117": "Mo113 1.83"}, "bader_charges_e": {"Mo113": 3.25, "F116": -0.54, "F117": -0.54}, "homo_lumo_gap_eV": {"r²SCAN+rVV10": 4.87}}, "the bound molecule": {"bonded_neighbours_Å": {"Ti75": "O100 1.87, O95 1.87, O88 1.87, F117 2.00, F116 2.04, F114 2.09", "Mo113": "F118 1.84, F119 1.86, F115 1.86, F117 2.04, F116 2.13, F114 2.13", "F116": "Ti75 2.04, Mo113 2.13", "F117": "Ti75 2.00, Mo113 2.04"}, "bader_charges_e": {"Ti75": 2.36, "Mo113": 2.56, "F116": -0.74, "F117": -0.69, "sum over the atoms from the gas": -1.42}, "moments_muB": {"cell": 1.88, "Ti75": 0.04, "Mo113": 1.48, "F116": 0.03, "F117": 0.03}, "work_function_eV": 5.91, "dipole_e_Å": 0.01}}, "vibrations": {"method": "r²SCAN+rVV10, harmonic, with imaginary wavenumbers written as negative", "moving_atoms": "H2F6MoO2", "zero_point_energy_less_the_reactants_eV": -0.02, "wavenumbers_per_cm": [3577, 3574, 782, 754, 706, 698, 677, 670, 611, 562, 470, 464, 390, 387, 368, 356, 351, 341, 331, 306, 297, 262, 249, 228, 183, 164, 120, 105, 94, 62, 35, 25, 21]}, "positions_Å": "Ti75 -1.73 2.96 16.15; O88 -0.05 2.99 15.33; O95 -2.57 1.53 15.29; O100 -2.55 4.44 15.34; Mo113 -1.86 2.55 19.09; F114 -0.99 1.51 17.45; F115 -2.63 3.79 20.24; F116 -3.25 2.83 17.51; F117 -1.11 3.93 17.79; F118 -2.76 0.96 19.39; F119 -0.37 2.49 20.20"}, "reactions": [{"sort": "exchange of its F with the face's O–H", "equation": "O–H* + MoF₆ → O–MoF₅* + HF", "reacting_bonds": {"where_the_path's_search_began": "at an O atom bonded to three Ti, with the proton of a neighbour, an OH bonded to three Ti", "bonds_to_form": ["H86–F118", "Mo113–O87"], "bonds_to_break": ["O85–H86"], "bonds_free_to_break_or_stay": ["Mo113–F118"]}, "outcome": "One saddle was found on the path.", "values": [{"quantity": "barrier, from the bound molecule to the highest saddle", "eV": {"optB88-vdW": 1.42, "rev-vdW-DF2": 1.18, "RPBE": 2.07}}, {"quantity": "energy of the highest saddle, from the reactants apart", "eV": {"optB88-vdW": -0.65, "rev-vdW-DF2": -0.45, "RPBE": 0.68}}, {"quantity": "reaction energy with all the products on the surface, from the reactants apart", "eV": {"r²SCAN+rVV10": -1.33, "rev-vdW-DF2": -0.74, "RPBE": 0.37}}, {"quantity": "reaction energy with the by-product in the gas, from the reactants apart", "eV": {"r²SCAN+rVV10": -1.18, "optB88-vdW": -0.94, "rev-vdW-DF2": -0.74, "RPBE": -0.16}, "agreement": "The slab's 3 methods with dispersion agree on the sign, and span 0.44 eV, or 37% of r²SCAN+rVV10's value. RPBE, without dispersion, has the same sign as r²SCAN+rVV10."}, {"quantity": "desorption energy of the by-product, which includes the surface's relaxation afterwards, with no barrier searched for", "eV": {"r²SCAN+rVV10": 0.15, "optB88-vdW": 0.03, "rev-vdW-DF2": 0.0, "RPBE": -0.52}, "agreement": "The slab's 3 methods with dispersion span 0.15 eV, or 100% of r²SCAN+rVV10's value. RPBE, without dispersion, has the opposite sign to r²SCAN+rVV10."}], "states": [{"state": "the path's start", "is": "a minimum", "energy_eV": -1.68, "lengths_Å": {"H86–F118": 1.69, "Mo113–O87": 3.45, "O85–H86": 0.99, "Mo113–F118": 1.92}, "bonded_neighbours_Å": {"O85": "H86 0.99, Ti73 2.10, Ti77 2.10, Ti76 2.11", "H86": "O85 0.99", "O87": "Ti77 1.95, Ti74 1.95, Ti81 1.95", "Mo113": "F115 1.83, F116 1.83, F119 1.85, F118 1.92, F114 1.92, F117 1.95", "F118": "Mo113 1.92"}, "bader_charges_e": {"O85": -1.34, "H86": 0.68, "O87": -1.18, "Mo113": 2.98, "F118": -0.67, "sum over the atoms from the gas": -0.78}, "moments_muB": {"cell": 0.88, "O85": 0.0, "H86": 0.0, "O87": 0.0, "Mo113": 0.7, "F118": 0.02}, "work_function_eV": 6.15, "dipole_e_Å": -0.12}, {"state": "the saddle", "is": "a saddle", "lengths_Å": {"H86–F118": 1.45, "Mo113–O87": 2.4, "O85–H86": 1.02, "Mo113–F118": 1.98}, "angles_deg": {"O85–H86–F118": 157, "Mo113–F118–H86": 126, "F118–Mo113–O87": 78}, "imaginary_wavenumber_per_cm": 71, "bonded_neighbours_Å": {"O85": "H86 1.02, Ti73 2.07, Ti76 2.08, Ti77 2.10", "H86": "O85 1.02", "O87": "Ti77 2.02, Ti74 2.03, Ti81 2.04, Mo113 2.40", "Mo113": "F115 1.83, F116 1.87, F119 1.89, F114 1.91, F118 1.98, F117 2.01, O87 2.40", "F118": "Mo113 1.98"}, "bader_charges_e": {"O85": -1.34, "H86": 0.69, "O87": -1.28, "Mo113": 2.9, "F118": -0.66}, "moments_muB": {"cell": 0.9, "O85": 0.0, "H86": 0.0, "O87": 0.01, "Mo113": 0.72, "F118": 0.02}, "work_function_eV": 6.31, "dipole_e_Å": -0.2}, {"state": "the path's end", "is": "a minimum", "energy_eV": -1.33, "lengths_Å": {"H86–F118": 0.98, "Mo113–O87": 2.18, "O85–H86": 1.53, "Mo113–F118": 2.42}, "bonded_neighbours_Å": {"O85": "Ti73 2.00, Ti76 2.00, Ti77 2.03", "H86": "F118 0.98", "O87": "Ti81 2.06, Ti74 2.07, Ti77 2.07, Mo113 2.18", "Mo113": "F115 1.84, F116 1.84, F119 1.84, F114 1.95, F117 1.96, F118 2.42, O87 2.18", "F118": "H86 0.98, Mo113 2.42"}, "bader_charges_e": {"O85": -1.27, "H86": 0.73, "O87": -1.31, "Mo113": 2.86, "F118": -0.74}, "moments_muB": {"cell": 1.01, "O85": 0.0, "H86": 0.0, "O87": 0.02, "Mo113": 0.81, "F118": 0.01}, "work_function_eV": 6.03, "dipole_e_Å": -0.06}, {"state": "the surface after the step", "is": "a minimum", "lengths_Å": {"Mo113–O87": 2.18}, "bonded_neighbours_Å": {"O85": "Ti73 1.93, Ti76 1.95, Ti77 1.98", "O87": "Ti77 2.06, Ti81 2.07, Ti74 2.08, Mo113 2.18", "Mo113": "F116 1.83, F115 1.85, F119 1.86, F114 1.90, F117 1.96, O87 2.18"}, "bader_charges_e": {"O85": -1.19, "O87": -1.31, "Mo113": 2.8}, "moments_muB": {"cell": 1.23, "O85": 0.0, "O87": 0.02}, "work_function_eV": 6.0, "dipole_e_Å": -0.04}, {"state": "the leaving gas", "is": "a molecule of HF", "lengths_Å": {"H86–F118": 0.92}, "bonded_neighbours_Å": {"H86": "F118 0.92", "F118": "H86 0.92"}, "bader_charges_e": {"H86": 0.72, "F118": -0.72}, "homo_lumo_gap_eV": {"r²SCAN+rVV10": 9.73}}], "vibrations_at_its_top": {"method": "r²SCAN+rVV10, harmonic, with imaginary wavenumbers written as negative", "moving_atoms": "H3F6MoO", "zero_point_energy_less_the_reactants_eV": -0.05, "wavenumbers_per_cm": [3305, 2615, 2331, 1086, 1011, 972, 928, 857, 739, 714, 647, 597, 517, 465, 444, 414, 405, 395, 384, 360, 331, 315, 287, 274, 210, 179, 175, 117, 87, 73, 60, 35, -73]}, "positions_Å": {"the saddle": "Ti73 -4.38 7.46 14.27; Ti74 -4.29 10.40 14.25; Ti76 -1.70 5.92 14.28; Ti77 -1.70 9.01 14.24; Ti81 -1.79 11.95 14.25; O85 -2.60 7.46 15.33; H86 -2.48 7.76 16.30; O87 -2.59 10.43 15.36; Mo113 -2.57 10.46 17.76; F114 -1.68 12.05 17.22; F115 -2.95 10.62 19.54; F116 -4.11 9.44 17.48; F117 -4.01 11.83 17.52; F118 -1.99 8.60 17.38; F119 -0.80 10.30 18.42", "the surface after the step": "Ti73 -4.32 7.47 14.36; Ti74 -4.29 10.41 14.23; Ti76 -1.71 5.98 14.34; Ti77 -1.71 8.96 14.29; Ti81 -1.79 11.95 14.23; O85 -2.60 7.46 15.24; O87 -2.59 10.45 15.41; Mo113 -2.63 10.41 17.59; F114 -1.44 11.88 17.46; F115 -2.61 10.52 19.44; F116 -3.84 9.03 17.51; F117 -4.13 11.67 17.55; F119 -1.16 9.27 17.61"}}], "rates": {"about": "Rates are by transition-state theory, from each named method's energies on r²SCAN+rVV10's structures, with a value for each temperature. The spread is the range of the methods' logarithms. rev-vdW-DF2 and optB88-vdW are close kin, so their agreement shows little. Gases are ideal, with their translation, rigid rotation, symmetry number and spin. Calculated vibrations are r²SCAN+rVV10's harmonic ones, of the whole molecule and of the surface's light atoms that it engages. A small imaginary one counts as real, and any under 50 cm⁻¹ is raised to that. Every site is taken to cover 0.2 nm², to match the calculated one, to ignore its neighbours and to trap each molecule that strikes it while it's empty. Desorption follows from that by detailed balance. “At once” marks a constant over kT/h, about 10¹³ s⁻¹, where this theory fails and no spread is given. A reaction's rate is how fast an unreacted site is converted for good, if that were its only reaction. A product can fall back until its by-product leaves, or until a further step uses it up, which is assumed to take a second. Only the time that a site spends unreacted is counted, so a rate can exceed that step's. The rate includes the wait for a molecule, so it can't exceed the collisions, and methods that all reach that limit may still differ on the barrier. Tunnelling, other conformers and a weakly bound molecule's free gliding are left out, so the spread isn't the whole error. These are single steps on an ideal face, and not rates of growth.", "celsius": [150, 250, 350, 450], "gas_pressure_Pa": 10, "log10_collisions_with_a_site_per_second": [4.2, 4.2, 4.2, 4.1], "the_whole_molecule": {"vibrations": "calculated", "entropy_of_adsorption_J_per_mol_K_at_250_C_and_1_bar": -148, "desorption": {"log10_prefactor_per_second_at_250_C": 15.7, "arrhenius_activation_energy_eV_at_250_C": {"r²SCAN+rVV10": 2.45, "rev-vdW-DF2": 1.55, "optB88-vdW": 1.99}, "log10_rate_constant_per_second": {"r²SCAN+rVV10": [-13.5, -7.9, -4.1, -1.4], "rev-vdW-DF2": [-2.8, 0.8, 3.2, 4.9], "optB88-vdW": [-8.0, -3.4, -0.4, 1.8], "spread": [10.7, 8.7, 7.3, 6.3]}}, "log10_share_of_sites_taken_if_it_did_not_react": {"r²SCAN+rVV10": [0.0, 0.0, 0.0, 0.0], "rev-vdW-DF2": [0.0, 0.0, 0.0, -0.8], "optB88-vdW": [0.0, 0.0, 0.0, 0.0], "spread": [0.0, 0.0, 0.0, 0.8]}}, "reactions": [{"equation": "O–H* + MoF₆ → O–MoF₅* + HF", "vibrations": "calculated", "over_its_transition_state_from_the_bound_molecule": {"log10_prefactor_per_second_at_250_C": 10.7, "arrhenius_activation_energy_eV_at_250_C": {"r²SCAN+rVV10": 1.47, "optB88-vdW": 1.33}, "log10_rate_constant_per_second": {"rev-vdW-DF2": [-2.3, 0.2, 1.9, 3.1], "optB88-vdW": [-5.1, -2.1, 0.0, 1.5]}}, "log10_reverse_rate_constant_per_second": {"rev-vdW-DF2": [8.9, 9.5, 9.9, 10.2], "optB88-vdW": [8.6, 9.2, 10.0]}, "desorption_of_its_by_product": "at once", "log10_chance_that_a_colliding_molecule_reacts_before_it_leaves": {"r²SCAN+rVV10": [0.0, 0.0, 0.0, 0.0], "rev-vdW-DF2": [-0.1, -0.7], "optB88-vdW": [0.0, 0.0, -0.2]}, "log10_rate_per_site_per_second": {"rev-vdW-DF2": [-2.3, 0.2, 2.3], "optB88-vdW": [-5.1, -2.1, 0.0, 1.4]}}]}, "notes_on_the_results": {"doubts": ["The face has rearranged under the bound molecule, in that 3 of its Ti–N and 1 of its O–H bonds parted. The binding includes that, and no barrier to it was searched for."]}, "run_times": ["placing of the adsorbate's starts, by geometry alone: 4 s on 4 vCPUs (AMD EPYC).", "relaxations with a learned potential, and not DFT, 2 runs (119 atoms): 1 to 29 s each on one shared H100.", "anneals by molecular dynamics, and relaxations with a learned potential, and not DFT, 2 runs (117 to 119 atoms): 16 to 74 s each on one shared H100.", "search for poses with the learned potential PET-MAD-S 1.6.0 and D3 (119 atoms): 608 s on 16 vCPUs (Intel Xeon).", "r²SCAN+rVV10 relaxation, with the learned potential PET-MAD choosing the steps, 11 runs (112 to 119 atoms): 215 to 891 s each on 16 vCPUs (AMD EPYC, Intel Xeon).", "r²SCAN+rVV10 single point, with a search for lower electronic states, 9 runs (112 to 119 atoms): 593 to 2,072 s each on 16 vCPUs (AMD EPYC, Intel Xeon).", "r²SCAN+rVV10 relaxation of a molecule in the DFT code, with the learned potential PET-MAD choosing the steps, 2 runs (2 to 7 atoms): 32 to 59 s each on 8 vCPUs (AMD EPYC, Intel Xeon).", "r²SCAN+rVV10 single point of a molecule in the DFT code, with a search for lower electronic states, 2 runs (2 to 7 atoms): 32 to 60 s each on 8 vCPUs (AMD EPYC, Intel Xeon).", "r²SCAN+rVV10 relaxation, with the learned potential PET-MAD choosing the steps, 3 runs (117 to 119 atoms): 664 to 861 s each on 32 vCPUs (AMD EPYC).", "r²SCAN+rVV10 single point, with a search for lower electronic states, 6 runs (117 to 119 atoms): 280 to 567 s each on 32 vCPUs (AMD EPYC).", "search for the step's paths with the learned potential PET-MAD and D3(BJ) (119 atoms): 3,723 s on 16 vCPUs (AMD EPYC).", "r²SCAN+rVV10 search for saddles and their ends in the DFT code, with the learned potential PET-MAD choosing the steps (119 atoms): 2,480 s on 16 vCPUs (AMD EPYC).", "r²SCAN+rVV10 search for saddles and their ends in the DFT code, with the learned potential PET-MAD choosing the steps (119 atoms): 6,671 s on 32 vCPUs (AMD EPYC).", "rev-vdW-DF2 single point of a molecule in the DFT code, with a search for lower electronic states, 2 runs (2 to 7 atoms): 16 to 33 s each on 8 vCPUs (AMD EPYC, Intel Xeon).", "optB88-vdW single point of a molecule in the DFT code, with a search for lower electronic states, 2 runs (2 to 7 atoms): 19 to 40 s each on 8 vCPUs (AMD EPYC, Intel Xeon).", "RPBE single point of a molecule in the DFT code, with a search for lower electronic states, 2 runs (2 to 7 atoms): 15 to 22 s each on 8 vCPUs (AMD EPYC, Intel Xeon).", "rev-vdW-DF2 single point, with a search for lower electronic states (112 atoms): 449 s on 16 vCPUs (Intel Xeon).", "optB88-vdW single point, with a search for lower electronic states (112 atoms): 454 s on 16 vCPUs (Intel Xeon).", "RPBE single point, with a search for lower electronic states (112 atoms): 257 s on 16 vCPUs (AMD EPYC).", "rev-vdW-DF2 single points on 4 structures in the DFT code, with a search for lower electronic states (119 atoms): 780 s on 32 vCPUs (AMD EPYC).", "optB88-vdW single points on 4 structures in the DFT code, with a search for lower electronic states (119 atoms): 1,308 s on 32 vCPUs (Intel Xeon).", "RPBE single points on 4 structures in the DFT code, with a search for lower electronic states (119 atoms): 981 s on 32 vCPUs (AMD EPYC).", "r²SCAN+rVV10 force constants by finite differences in the DFT code, 5 runs (117 to 119 atoms): 3,473 to 11,510 s each on 32 vCPUs (AMD EPYC, Intel Xeon).", "r²SCAN+rVV10 force constants by finite differences in the DFT code, 4 runs (112 atoms): 264 to 2,775 s each on 16 vCPUs (AMD EPYC, Intel Xeon).", "r²SCAN+rVV10 force constants by finite differences in the DFT code, 2 runs (2 to 7 atoms): 116 to 161 s each on 8 vCPUs (AMD EPYC, Intel Xeon).", "rev-vdW-DF2 single point, with a search for lower electronic states, 2 runs (119 atoms): 349 to 647 s each on 32 vCPUs (AMD EPYC, Intel Xeon).", "optB88-vdW single point, with a search for lower electronic states, 2 runs (119 atoms): 259 to 1,934 s each on 32 vCPUs (AMD EPYC, Intel Xeon).", "RPBE single point, with a search for lower electronic states, 2 runs (119 atoms): 261 to 1,226 s each on 32 vCPUs (AMD EPYC, Intel Xeon)."]}